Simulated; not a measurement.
{"formula": "NaNiO2", "space_group": "C2/m", "property": "a first look at the mean thermal expansion and, from orthorhombic up, each axis's", "method": {"name": "quasi-harmonic phonons in a learned potential, starting from the crystal as relaxed in r²SCAN+U (U = 2.4 eV on Ni)", "program": "the learned potential PET-OMat", "settings": {"potential": "PET-OMat"}, "run_in": "PET-OMat", "by_quantity": ["bulk modulus: PET-OMat, Reuss's bound at 300 K, on a structure that the potential relaxed and DFT didn't", "Grüneisen parameter: PET-OMat, quasi-harmonic to first order, on a structure that the potential relaxed and DFT didn't, at 300 K", "heat capacity: PET-OMat, quasi-harmonic to first order, at constant pressure, on a structure that the potential relaxed and DFT didn't, at 300 K", "linear thermal expansion: PET-OMat, quasi-harmonic to first order, on a structure that the potential relaxed and DFT didn't, at 300 K; a mean over directions"], "in_general": "The potential, not DFT, relaxes the crystal, whose phonons are calculated with it pulled and pushed. Grüneisen's relation gives the expansion, at the volume of 0 K. A potential's phonons can change erratically with strain. Which axis expands most is often wrong. The potential gives the forces and stresses. Our own scripts relax the crystal and take its compliance and force constants by finite differences, phonopy interpolates those, and the scripts sum over the modes.", "caveats": ["This first-order formula was chosen here over the full quasi-harmonic one because it matched measured expansions better, and this crystal may have been among those compared."]}, "values": {"mean_linear_thermal_expansion_at_300_K_by_a_learned_potential_in_10⁻⁶/K": 19.3, "mean_linear_thermal_expansion_from_300_to_1000_K_by_a_learned_potential_in_10⁻⁶/K": null, "mean_Grüneisen_parameter_at_300_K_by_a_learned_potential": 1.62, "thermal_pressure_coefficient_at_300_K_by_a_learned_potential_in_MPa/K": 5.24, "Reuss_bulk_modulus_at_300_K_by_a_learned_potential_in_GPa": "86.9 (and 96.1 at 0 K without vibrations)", "heat_capacity_at_constant_pressure_at_300_K_by_a_learned_potential_in_J/(K·mol_of_atoms)": 20.7, "thermal_expansion_along_a_at_300_K_by_a_learned_potential_in_10⁻⁶/K": null, "thermal_expansion_along_b_at_300_K_by_a_learned_potential_in_10⁻⁶/K": null, "thermal_expansion_along_c_at_300_K_by_a_learned_potential_in_10⁻⁶/K": null}, "structure": {"cell": {"a": 5.338, "b": 2.831, "c": 5.572, "beta": 110.92}, "sites": [["Na", "2a", 0, 0, 0], ["Ni", "2d", 0, 0.5, 0.5], ["O", "4i", 0.2136, 0, 0.6975]], "relaxed_in": "r²SCAN+U (U = 2.4 eV on Ni)", "starting_structure": "a measured one from the Crystallography Open Database"}, "notes_on_the_results": {"notes": ["Thermal expansion, quasi-harmonic to first order, in the learned potential PET-OMat, which learned PBE. The potential itself relaxed the crystal, to 10.23 Å³ per atom, and every value here is for that structure, which DFT didn't relax. The phonons are on a dense mesh, with the crystal pulled and pushed a little. This tool gives the axes only where the symmetry is clearly orthorhombic or higher. It leaves out electrons, spins, defects, melting and other changes of phase, and any anharmonicity beyond the modes' shift with strain. PET-OMat learned the oxides and fluorides of Ni with a Hubbard U. PET-OMat takes no spins as input, and learned mostly from parallel ones.", "At 300 K the mean linear coefficient is 19.3 × 10⁻⁶/K. The mean coefficient is 8.2 at 100 K, 16.1 at 200 K, 20.7 at 400 K, 21.5 at 500 K and 22.2 at 700 K. By 1000 K its mean length has changed by over 1.7%, beyond which this first-order theory isn't trusted. At face value, and if the crystal stays solid, it gives an average of 21.7 from 300 to 1000 K, which isn't counted as a result. The modes and the stiffness are kept as at 0 K, so a real crystal's coefficient usually rises further when hot.", "At 300 K the coefficient is the mean Grüneisen parameter, 1.62, times the heat capacity, 3.23 J/(K cm³), over three times the bulk modulus, 90.7 GPa by Reuss's bound, all at the volume that zero-point motion gives at 0 K. The first two multiply to the thermal pressure coefficient, by which the pressure rises at fixed volume: 5.24 MPa/K.", "The lowest third of the modes, at 177 cm⁻¹ on average and with 46% of their kinetic energy on Na, have a Grüneisen parameter of 1.91, and add 8.8 × 10⁻⁶/K to the mean coefficient. For the middle third (298 cm⁻¹, 50% on O) those are 1.77 and 7.3, and for the highest (493 cm⁻¹, 85% on O) 1.01 and 3.2.", "Zero-point motion changes the static crystal's volume by +1.41%, and warming to 300 K by a further +1.01%. That takes the bulk modulus from the static crystal's 96.1 GPa to 86.9. The heat capacity at 300 K is 20.2 J/(K·mol of atoms) at constant volume, and 20.7 at constant pressure."]}, "run_times": {"this_calculation": ["The learned potential PET-OMat, relaxation (4 atoms): 8 s on 4 vCPUs (AMD EPYC).", "The learned potential PET-OMat, relaxation, and quasi-harmonic phonons in supercells (4-atom unit cell): 25 s on 4 vCPUs (AMD EPYC).", "Together these used 2.2 vCPU-minutes."]}}